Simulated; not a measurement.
{"material": "amorphous La₂Hf₂O₇", "defect": "Mo in place of Hf", "method": "These results are calculated by density functional theory, in the hybrid HSE06 unless a key names another functional. The film is modelled by 6 periodic cells, with no surface, which were chosen from 8 for a low energy and a wide gap. First the learned potential PET-MAD-S 1.6 quenched them from the melt at about 80 K/ps, with springs to keep hot anions from pairing. r²SCAN then aged each by keeping whichever of over 100 local disturbances lowered it, and r²SCAN+rVV10 relaxed it to zero stress. Plain r²SCAN then relaxed its atoms once more. Each site is a random Hf atom of a cell. The film only relaxes about the defect, and isn't melted or annealed with it, so an impurity that was there during growth may be bonded otherwise. Our plane-wave PAW DFT code relaxed each charge at fixed volume and spin, first in r²SCAN (500 eV) from distorted starts and from the neighbouring charges' structures, and then in HSE06 (450 eV) from the best of those, at Γ. Spin–orbit coupling and zero-point motion are left out. Charged cells have Kumagai and Oba's correction, and vertical levels that of Gake et al., both in our own code, with the film's dielectric constants from perturbation theory in r²SCAN, at Γ in one to three of its cells.", "known_error": "In our tests, mostly on vacancies, H and main-group guests in oxides and nitrides, a site's thermodynamic level in HSE06 moved by 0.05 eV in VASP at the same structures (root mean square), by 0.2 in a cell four times as large, and by 0.2 with 60% more starts, which moved a mean of six sites by 0.1. Most hardly moved, and a few by 1 eV or more. Those starts moved HSE06's vertical levels by 0.4 eV, and formation energies in both HSE06 and r²SCAN by 0.2, apart from two sites in Si₃N₄. Where we compared them, HSE06's gaps of such cells lay from about 1.5 eV under measured ones (SiO₂ and AlN) to about 1 over (Nb₂O₅), so whether a level near an edge is in a real film's gap isn't settled.", "check_against_measurements": "In HSE06, eleven vertical levels in amorphous oxides were 0.9 eV from measured absorption, photoemission and detrapping energies (root mean square), which misses our bar of 0.6, though an absorption also has the attraction that these leave out. The error in a change was 1.2 eV, against 2.1 for predicting none. HSE06's thermodynamic levels in two silicate glasses failed against redox potentials in melts: under 80% of pairs were in order, and changes were worse than predicting none. A melt compensates each charge and these cells don't, and the errors follow the defect's charge, by about 1 eV for each unit.", "definitions": "A level is the Fermi level at which two relaxed charges are equal in energy, whatever barrier lies between them. A vertical level keeps the atoms of its first charge, and has no attraction between electron and hole. Each method's edges are its own highest filled and lowest empty levels of the same cell with nothing added. They can be tail states, and they and the film's own traps can lie on the miscoordinated atoms that a fast quench leaves. U is the level at which a charge gains an electron less that at which it loses one. It is given only at sites where every carrier is on or beside the defect, and the spin on the Mo changes in both steps with no bond between anions made or broken, so its mean needn't be the difference of the mean levels. A carrier counts as spread if under about half of it lies in a sphere of 15 atoms' volume. So small a cell can't hold a shallow, hydrogen-like state. A state with no unpaired electron is spin-restricted. Each method has its own state of each charge, which is the lowest that it found, except that one with a spread carrier has to be 0.7 eV lower to count, and one with a carrier trapped elsewhere 0.5 eV. Charges that weren't tried can be lower, as the film itself can trap further carriers. A bond is any contact within 0.45 Å of the covalent radii's sum that no third atom bridges at over 80°. Formation energies have the Fermi level at the method's own valence edge, and exchange atoms with bcc Mo and hcp Hf. They leave out what the glass itself gained, where undoing the defect shows a gain. If the Mo held all the change, its formal valence would be the charge plus 4. An atom's spin or share is that in its Voronoi cell.", "charges_tried": ["+2", "+1", "0", "−1"], "site": "6 of 6", "place_angstrom": [9.45, 5.46, 1.8], "bonds_of_the_Hf_that_was_there_in_r2scan": "O at 1.88, O at 2.04, O at 2.09, O at 2.10, O at 2.11 Å", "the_host_cells_atoms_by_number_of_bonds_in_r2scan": {"Hf": {"5": 4, "6": 14, "7": 2}, "La": {"6": 4, "7": 9, "8": 5, "9": 2}, "O": {"2": 1, "3": 21, "4": 42, "5": 6}}, "structure_before_relaxing_made_from_the_r2scan_host": {"lattice_angstrom": [[11.973, 0.012, -0.016], [0.012, 11.508, 0.212], [-0.016, 0.212, 11.864]], "positions_angstrom": {"Hf1": [10.9, 8.78, 0.99], "Hf2": [3.92, 0.86, 1.84], "Hf3": [9.27, 10.2, 3.89], "Hf4": [8.65, 1.18, 5.83], "Hf5": [4.25, 6.59, 11.87], "Hf6": [7.17, 8.14, 1.82], "Hf7": [6.09, 4.37, 1.38], "Hf8": [9.15, 7.22, 5.05], "Hf9": [11.03, 8.84, 9.64], "Hf10": [0.16, 7.12, 3.67], "Hf11": [0.61, 10.91, 2.6], "Hf12": [4.72, 2.57, 11.09], "Hf13": [8.32, 10.14, 11.08], "Hf14": [2.32, 0.95, 8.49], "Hf15": [7.51, 0.7, 1.78], "Hf16": [5.43, 7.11, 8.13], "Hf17": [0.5, 5.85, 0.44], "Hf18": [10.63, 4.83, 9.7], "Hf19": [2.55, 6.43, 5.72], "La20": [7.87, 6.75, 10.68], "La21": [3.52, 3.91, 7.59], "La22": [8.17, 9.4, 7.57], "La23": [10.73, 2.1, 3.0], "La24": [4.81, 10.02, 10.86], "La25": [6.11, 0.85, 8.06], "La26": [2.03, 1.14, 5.18], "La27": [2.38, 4.13, 2.82], "La28": [5.77, 9.95, 4.69], "La29": [3.11, 8.36, 2.64], "La30": [7.88, 4.62, 7.47], "La31": [3.19, 9.53, 7.08], "La32": [0.95, 2.59, 11.42], "La33": [10.92, 1.36, 8.3], "La34": [1.48, 6.65, 9.14], "La35": [11.65, 9.63, 6.37], "La36": [8.36, 2.73, 11.12], "La37": [5.54, 2.18, 4.71], "La38": [11.76, 4.17, 5.85], "La39": [5.72, 6.07, 4.36], "O40": [1.28, 5.56, 4.44], "O41": [7.33, 2.75, 6.08], "O42": [3.36, 7.13, 7.6], "O43": [3.71, 10.76, 5.29], "O44": [0.57, 4.78, 10.4], "O45": [0.65, 4.05, 1.26], "O46": [6.18, 4.0, 3.33], "O47": [9.81, 8.0, 6.74], "O48": [10.39, 4.13, 7.82], "O49": [10.37, 5.54, 11.78], "O50": [1.6, 6.52, 2.13], "O51": [5.59, 8.24, 2.98], "O52": [10.62, 2.73, 10.26], "O53": [3.95, 7.62, 4.88], "O54": [0.37, 1.1, 1.44], "O55": [0.27, 11.3, 4.45], "O56": [4.21, 1.91, 6.73], "O57": [7.97, 4.56, 0.73], "O58": [7.68, 6.02, 5.65], "O59": [5.67, 0.47, 2.84], "O60": [3.89, 11.07, 8.88], "O61": [7.95, 8.91, 4.85], "O62": [5.5, 5.18, 7.59], "O63": [4.57, 0.56, 11.78], "O64": [6.98, 10.54, 9.57], "O65": [6.76, 0.09, 5.89], "O66": [8.96, 8.67, 9.75], "O67": [10.04, 4.19, 3.05], "O68": [8.24, 6.74, 2.93], "O69": [0.88, 0.83, 9.75], "O70": [9.0, 8.17, 0.66], "O71": [8.63, 1.03, 7.84], "O72": [10.56, 8.61, 4.11], "O73": [3.9, 8.3, 0.52], "O74": [3.51, 2.04, 3.46], "O75": [5.0, 4.6, 11.41], "O76": [1.57, 5.28, 7.17], "O77": [6.25, 2.41, 9.78], "O78": [0.03, 8.04, 11.41], "O79": [7.87, 0.39, 11.73], "O80": [1.45, 2.37, 7.29], "O81": [3.27, 2.47, 9.64], "O82": [7.38, 6.99, 8.41], "O83": [0.79, 8.71, 8.48], "O84": [0.81, 2.84, 4.17], "O85": [2.38, 6.3, 11.37], "O86": [0.66, 8.92, 2.25], "O87": [4.34, 5.53, 1.93], "O88": [7.73, 10.12, 2.48], "O89": [8.55, 4.74, 9.77], "O90": [3.21, 2.45, 0.76], "O91": [10.98, 6.78, 9.23], "O92": [10.46, 10.18, 11.24], "O93": [8.55, 0.73, 3.67], "O94": [9.59, 10.79, 5.82], "O95": [1.53, 11.2, 7.26], "O96": [5.04, 7.38, 10.07], "O97": [10.53, 10.5, 2.21], "O98": [6.37, 6.52, 0.77], "O99": [2.69, 10.86, 2.4], "O100": [8.95, 1.99, 1.43], "O101": [11.03, 6.82, 1.89], "O102": [10.78, 6.1, 4.76], "O103": [10.59, 10.38, 8.38], "O104": [6.18, 2.34, 0.9], "O105": [5.63, 8.85, 7.11], "O106": [10.41, 2.08, 5.74], "O107": [6.72, 9.26, 11.9], "O108": [1.3, 8.08, 5.16], "O109": [3.8, 4.85, 5.26], "Mo110": [9.45, 5.46, 1.8]}}, "gap_in_hse06_ev": 5.37, "gap_in_r2scan_ev": 4.3, "levels": [{"charges": "+2/+1", "above_valence_edge_in_hse06_ev": 2.28, "below_conduction_edge_in_hse06_ev": 3.08, "above_valence_edge_in_r2scan_ev": 1.76}, {"charges": "+1/0", "above_valence_edge_in_hse06_ev": 3.52, "below_conduction_edge_in_hse06_ev": 1.85, "above_valence_edge_in_r2scan_ev": 2.87}, {"charges": "0/−1", "above_valence_edge_in_hse06_ev": 4.15, "below_conduction_edge_in_hse06_ev": 1.21, "above_valence_edge_in_r2scan_ev": 3.43}], "vertical_levels": [{"from_charge": "+2", "to_charge": "+1", "above_valence_edge_in_hse06_ev": 3.42, "below_conduction_edge_in_hse06_ev": 1.95}, {"from_charge": "+1", "to_charge": "+2", "above_valence_edge_in_hse06_ev": 1.17, "below_conduction_edge_in_hse06_ev": 4.19}, {"from_charge": "+1", "to_charge": "0", "above_valence_edge_in_hse06_ev": 4.86, "below_conduction_edge_in_hse06_ev": 0.51}, {"from_charge": "0", "to_charge": "+1", "above_valence_edge_in_hse06_ev": 2.27, "below_conduction_edge_in_hse06_ev": 3.09}, {"from_charge": "0", "to_charge": "−1", "above_valence_edge_in_hse06_ev": 5.36, "below_conduction_edge_in_hse06_ev": 0.0}, {"from_charge": "−1", "to_charge": "0", "above_valence_edge_in_hse06_ev": 2.89, "below_conduction_edge_in_hse06_ev": 2.48}], "u_by_charge_in_hse06_ev": {"+1": 1.23, "0": 0.64}, "states_in_hse06": [{"charge": "+2", "unpaired_electrons": 0, "lowest_of_the_charges_tried_at_fermi_levels": "below 2.28 eV", "formation_energy_in_r2scan_ev": 0.77, "correction_included_in_hse06_ev": 0.14, "bonds_of_the_added_Mo": "O at 1.69, O at 1.84, O at 1.86, O at 1.87, O at 1.99 Å", "unpaired_electrons_tried_in_either_method": [0], "starts": {"HSE06": 1, "r²SCAN": 6}, "largest_force_ev_per_angstrom": 0.035, "relaxed_positions_of_atoms_that_moved_over_0.15_angstrom": {"O49": [10.31, 5.57, 11.91], "O57": [8.07, 4.66, 0.86], "O62": [5.51, 5.26, 7.4], "O67": [10.02, 4.33, 2.78], "O68": [8.4, 6.65, 2.72], "O106": [10.32, 2.19, 5.55]}}, {"charge": "+1", "unpaired_electrons": 1, "carriers": "on or beside the defect", "lowest_of_the_charges_tried_at_fermi_levels": "above 2.28 eV and below 3.52 eV", "formation_energy_in_r2scan_ev": 2.52, "correction_included_in_hse06_ev": -0.01, "bonds_of_the_added_Mo": "O at 1.69, O at 1.94, O at 1.94, O at 2.01, O at 2.01 Å", "atoms_with_most_spin": [{"atom": "Mo110", "spin": 0.79}], "unpaired_electrons_tried_in_either_method": [1], "starts": {"HSE06": 2, "r²SCAN": 7}, "largest_force_ev_per_angstrom": 0.019, "relaxed_positions_of_atoms_that_moved_over_0.15_angstrom": {"O67": [9.93, 4.29, 2.82], "O68": [8.32, 6.71, 2.8], "O106": [10.33, 2.17, 5.57]}}, {"charge": "0", "unpaired_electrons": 2, "carriers": "on or beside the defect", "lowest_of_the_charges_tried_at_fermi_levels": "above 3.52 eV and below 4.15 eV", "formation_energy_in_r2scan_ev": 5.4, "bonds_of_the_added_Mo": "O at 1.79, O at 1.96, O at 2.05, O at 2.10, O at 2.12, O at 2.38 Å", "atoms_with_most_spin": [{"atom": "Mo110", "spin": 1.52}, {"atom": "O67", "spin": 0.11, "from_the_added_atom_angstrom": 1.8, "bonds": "Mo at 1.79, La at 2.24 Å"}], "other_minima": [{"uncorrected_energy_over_this_in_hse06_ev": 0.25, "unpaired_electrons": 2}, {"uncorrected_energy_over_this_in_hse06_ev": 0.28, "unpaired_electrons": 0}], "unpaired_electrons_tried_in_either_method": [0, 2], "starts": {"HSE06": 3, "r²SCAN": 13}, "largest_force_ev_per_angstrom": 0.051, "relaxed_positions_of_atoms_that_moved_over_0.15_angstrom": {"La23": [10.66, 2.28, 2.99], "O67": [9.83, 4.34, 2.68], "O70": [9.06, 7.88, 0.71], "O106": [10.28, 2.26, 5.52], "Mo110": [9.42, 5.7, 1.58]}}, {"charge": "−1", "unpaired_electrons": 3, "carriers": "on or beside the defect", "lowest_of_the_charges_tried_at_fermi_levels": "above 4.15 eV", "formation_energy_in_r2scan_ev": 8.83, "correction_included_in_hse06_ev": 0.17, "bonds_of_the_added_Mo": "O at 1.93, O at 2.06, O at 2.08, O at 2.13, O at 2.22, O at 2.35 Å", "atoms_with_most_spin": [{"atom": "Mo110", "spin": 2.27}, {"atom": "O67", "spin": 0.16, "from_the_added_atom_angstrom": 1.9, "bonds": "Mo at 1.93, La at 2.09 Å"}], "other_minima": [{"uncorrected_energy_over_this_in_hse06_ev": 0.49, "unpaired_electrons": 1}], "unpaired_electrons_tried_in_either_method": [1, 3], "starts": {"HSE06": 2, "r²SCAN": 11}, "largest_force_ev_per_angstrom": 0.017, "relaxed_positions_of_atoms_that_moved_over_0.15_angstrom": {"La23": [10.65, 2.37, 2.95], "O67": [9.91, 4.32, 2.7], "O68": [8.12, 6.82, 3.06], "O70": [9.04, 7.94, 0.72], "O106": [10.34, 2.19, 5.65], "Mo110": [9.37, 5.77, 1.56]}}]}